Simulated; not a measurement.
{"formula": "CaRhSn", "space_group": "P-62m", "property": "relaxed structure and formation energy", "method": {"name": "r²SCAN", "program": "dft", "known_error": "On alloys and other crystals with few anions or none in our tests, it missed measured formation enthalpies by 0.05 eV per atom and volumes by 1.5% on average. Its competing phases and elements may have used any of our builds. Put on one zero, their energies agreed within 0.13 meV per atom in nine of ten, but about one magnetic run in fifty ended in another state."}, "notes": ["A learned potential took the relaxation's first steps, and DFT finished it. No distortion of lower symmetry was looked for, except any that an order of spins or orbitals brings, so the crystal may be unstable against one.", "The values with spin–orbit coupling rest on a further run, with no atom moved. All the others leave it out.", "The hull is built from a list of measured and predicted phases of these elements, in the same method. Most of those were relaxed by a learned potential and then loosely by DFT, which in a few left the potential's cell as it was.", "In our tests the cohesive energies of 22 transition metals missed by 0.4 eV per atom on average, and a compound carries its elements' errors in proportion.", "The states at the Fermi level are averaged over about 0.1 eV.", "A label such as Rh1 counts that element's sites, in the structure's order.", "The formation energy is relative to fcc Ca, fcc Rh and grey Sn.", "r²SCAN puts grey tin, the reference for Sn, about 0.1 eV per atom too far below white tin, the metal (against the real difference in Mehl et al., arXiv:2010.07168). So a metal's formation energy can be about 0.1 eV too high for each Sn atom, as our fit to measured intermetallics also finds, with a wide scatter. That changes its energy above the hull only where elemental Sn is a competing phase."], "structure": {"cell": {"a": 7.187, "c": 4.309}, "sites": [["Ca", "3f", 0.411, 0, 0], ["Rh", "1a", 0, 0, 0], ["Rh", "2d", "1/3", "2/3", 0.5], ["Sn", "3g", 0.7484, 0, 0.5]], "relaxed_in": "r²SCAN", "before_relaxation": {"source": "a calculated one from the Alexandria database", "space_group": "P-62m", "cell": {"a": 7.342, "c": 4.207}, "sites": [["Ca", "3f", 0.4101, 0, 0], ["Rh", "1a", 0, 0, 0], ["Rh", "2d", "1/3", "2/3", 0.5], ["Sn", "3g", 0.7437, 0, 0.5]]}}, "values": {"formation_energy_eV_per_atom": -0.679, "energy_above_hull_meV_per_atom": 72, "cohesive_energy_eV_per_atom": 4.27, "band_gap_eV": 0.0, "states_at_fermi_level_per_eV_per_atom": 0.47, "unenhanced_sommerfeld_coefficient_mJ_per_K2_per_mol_of_atoms": 1.1, "density_g_per_cm3": 6.76, "volume_Å3_per_atom": 21.42, "magnetic_order": "none", "formation_energy_with_spin_orbit_eV_per_atom": -0.677, "band_gap_with_spin_orbit_eV": 0.0, "states_at_fermi_level_with_spin_orbit_per_eV_per_atom": 0.47, "dimensions_of_bonding": 3, "is_polar": false, "nearest_neighbours_Å": {"Rh–Sn": 2.74, "Ca–Rh": 2.95}, "neighbours": {"Ca": "5 Rh (1 at 2.95 and 4 at 3.06 Å) and 6 Sn (2 at 3.24 and 4 at 3.36 Å)", "Rh1": "6 Sn at 2.81 Å and 3 Ca at 2.95 Å", "Rh2": "3 Sn at 2.74 Å and 6 Ca at 3.06 Å", "Sn": "4 Rh (2 at 2.74 and 2 at 2.81 Å), 2 Sn at 3.13 Å and 6 Ca (2 at 3.24 and 4 at 3.36 Å)"}, "shortest_distances_of_other_pairs_Å": {"Ca–Ca": 3.76}, "lowest_mixture_of_other_formulas": [{"formula": "Ca3Rh2Sn2", "space_group": "Pbcm", "share_of_atoms": 0.5, "formation_energy_eV_per_atom": -0.76, "structure_is_from": "Alexandria"}, {"formula": "Ca4Rh7Sn6", "space_group": "Im-3m", "share_of_atoms": 0.405, "formation_energy_eV_per_atom": -0.672, "structure_is_by_analogy": true}, {"formula": "CaRhSn2", "space_group": "Cmcm", "share_of_atoms": 0.095, "formation_energy_eV_per_atom": -0.697, "structure_is_from": "the Materials Project"}], "energy_above_that_mixture_meV_per_atom": 39}, "notes_on_the_results": {"notes": ["The crystal lies 72 meV per atom above another structure of this formula, one from OQMD in space group Pnma. That structure has a formation energy of −0.751 eV per atom and 21.9 Å³ per atom, and is listed with 12 atoms in its primitive cell. On its own mesh of k-points, that structure's gap is zero in r²SCAN.", "No lower state came from starting with parallel spins."]}, "run_times": {"relaxation_and_ground_state": ["The learned potential PET-MAD, first guess at the structure, which DFT may not use (9 atoms): 11 s on 4 vCPUs (AMD EPYC).", "r²SCAN single point, 5 runs (9 atoms): from 12 s (200 k-points, light settings) to 34 s (588 k-points) on 4 vCPUs (Intel Xeon), summing to 1.8 min.", "r²SCAN relaxation (9 atoms, 243 k-points, 5 steps): 30 s on 4 vCPUs (Intel Xeon).", "r²SCAN single point with band energies (9 atoms, 324 k-points, bands at 116 k-points): 22 s on 16 vCPUs (Intel Xeon).", "r²SCAN single point with density of states (9 atoms, 112 k-points, 896-point k-mesh for the density of states): 26 s on 4 vCPUs (Intel Xeon).", "r²SCAN+SOC single point with density of states (9 atoms, 112 k-points, 896-point k-mesh for the density of states): 36 s on 16 vCPUs (Intel Xeon).", "Together these used 27 vCPU-minutes."]}}